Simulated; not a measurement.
{"capacitor": "A film of tetragonal (P4mm) BaTiO₃ (001), 17 cation planes thick, ending in TiO₂, at the polar bulk's lattice, on SrO-ended SrRuO₃(001) and under Pd(001)", "model": "It's a periodic stack at 0 K, which starts as one domain with abrupt, coherent interfaces, though the search may move their outermost anions. The two electrodes' slabs touch across the cell's boundary, which shorts the capacitor. The cell's area is 15.7 Å², each plane has 1 of the film's cations, and the electrodes are strained onto it. All but three planes at each face of the film move sideways as one, so in its middle the octahedra can't tilt, nor the film polarise in its plane. Each electrode is centred on the fourfold axis of a simple perovskite's cell, and the stack is held to whatever symmetry it has.", "method": "Plane-wave PAW DFT in VASP 6.6.1 at 520 eV, with 9 irreducible k-points, Gaussian smearing of 0.15 eV and no spin. For each face the learned potential PET-MAD proposed structures, from the registries that keep a simple perovskite's fourfold axis, at one orientation of the electrode. PET-MAD alone chose the two electrodes' registry on each other. The whole stack's atoms and its third cell vector were then relaxed in r²SCAN+rVV10, with PET-MAD proposing the steps. Every other method is a single point on that structure. A barrier is the distance from the Fermi level to the film's band edge, extrapolated to its outermost cations along the straight line of the electrostatic potential at its middle's atoms, whose slope is the field. In a polar (001) fluorite that line is fitted with a tail from each face, which falls to 31% a plane, so its field is the one that the middle would have without the faces' distortions. r²SCAN+rVV10's edges are those of a crystal that repeats the film's middle, on a Γ-centred mesh and without spin–orbit coupling. Each other method's edges are those, moved by its difference from r²SCAN+rVV10 in the bulk. r²SCAN+rVV10, PBEsol, LDA and RPBE, whose gaps are too small, are each self-consistent in the whole stack, as is TASK, whose gap is wider. The values with HSE06's edges keep r²SCAN+rVV10's potential and Fermi level in the stack. The polarisation is the Berry phase of the crystal that repeats the middle, and the displacement field adds the electrons' response to the film's field, by PBEsol's optical permittivity. A layer's offset is null where it lacks a fifth or more of the bulk's anions. A contact is a pair within 1.2 times the sum of its covalent radii, and isn't a bond where anions lie between two metals.", "known_errors": "These ideal interfaces miss our marks against measured ones, which are rough, oxidised and full of defects. Our 52 barriers with HSE06's edges are a mean of 0.6 eV (28%) off, counting three that we couldn't calculate as wholly wrong, and their changes between electrodes 0.47 eV (94%), with 71% of signs right. In GaN the Fermi level always came out too near the valence band, by up to 1.2 eV. In our own tests, HSE06 in the whole stack differed from its edges alone by a mean of 0.15 eV, and by up to 0.7 (25%). An electrode twice as thick moved two stacks' barriers by up to 0.07 eV (3%), and Quantum ESPRESSO matched VASP's PBEsol barriers to a mean of 0.01 eV (under 1%). The barriers' changes on switching also miss our mark. Eight are a mean of 0.7 eV (130%) from measured ones, which is worse than guessing no change. SrRuO₃'s screening length on BaTiO₃ is 2.1 and 3.4 times two measured ones. An electrode twice as thick moved two stacks' changes by 0.05 eV (14 and 10%). Faces of nearly the same energy can have very different barriers, and the search can miss a lower one. Between HfO₂, Hf₀.₅Zr₀.₅O₂ and ZrO₂ on one electrode, beyond the usual shift between those films, 30% of the barriers differed by over 0.25 eV (14% of their mean), and the worst by 2.5 eV, which can reverse the change on switching. So such a difference may come from the face that was found, and not from the film or electrode.", "numerical_checks": {"polarised_upwards": "The relaxation took 7 DFT points, and left a largest force of 0.022 eV/Å. A single point with spin ended with moments of up to 1.44 µB, on Ru, and an energy 1.053 eV a cell lower. A finer k-mesh moves PBEsol's barriers by up to 0.011 eV (0.6% of its gap), and the voltage across the film from 0.336 to 0.319 V (by 5%). Spin moves r²SCAN+rVV10's barriers by up to 0.093 eV (4.2% of its gap), and the voltage across the film from 0.285 to 0.399 V (by 40%).", "polarised_downwards": "The relaxation took 5 DFT points, and left a largest force of 0.022 eV/Å. A single point with spin ended with moments of up to 1.44 µB, on Ru, and an energy 1.052 eV a cell lower. A finer k-mesh moves PBEsol's barriers by up to 0.016 eV (0.9% of its gap), and the voltage across the film from 0.382 to 0.361 V (by 6%). Spin moves r²SCAN+rVV10's barriers by up to 0.091 eV (4.1% of its gap), and the voltage across the film from 0.342 to 0.453 V (by 33%)."}, "doubts": ["Some of these results are doubtful; see the notes after them."], "the_film's_bulk": {"lattice": "stress-free", "atoms_in_its_cell": 5, "that_cell's_r²SCAN+rVV10_edges_A": [3.965, 3.965, 4.061], "angles_deg": [90.0, 90.0, 90.0], "gaps_eV": {"r²SCAN+rVV10": 2.23, "PBEsol": 1.83, "LDA": 1.78, "RPBE": 1.91, "TASK": 2.62, "HSE06": 3.33}, "the_polar_phase's_r²SCAN+rVV10_polarisation_across_the_film_uC_per_cm2": 34.4, "its_PBEsol_optical_permittivity": 5.65}, "the_bottom_electrode": {"crystal": "cubic perovskite SrRuO₃", "face": "SrO-ended SrRuO₃(001)", "r²SCAN+rVV10_bulk_a_b_c_A": [3.919, 3.919, 3.919], "principal_strains_to_fit_the_film_percent": [1.2, 1.2], "atomic_planes": 7, "atoms_in_its_first_plane": {"Sr": 1, "O": 1}}, "the_top_electrode": {"crystal": "fcc Pd", "face": "Pd(001)", "r²SCAN+rVV10_bulk_a_b_c_A": [3.899, 3.899, 3.899], "principal_strains_to_fit_the_film_percent": [1.7, 1.7], "atomic_planes": 5, "atoms_in_its_first_plane": {"Pd": 2}}, "polarised_upwards": {"outcome": "Its polarisation reversed.", "between_the_outermost_cation_planes_A": 32.34, "barriers_at_the_bottom_and_top_eV": {"HSE06's edges on r²SCAN+rVV10's line-up": {"for_electrons": [0.6, 0.89], "for_holes": [2.73, 2.44]}, "r²SCAN+rVV10": {"for_electrons": [0.21, 0.5], "for_holes": [2.01, 1.73]}, "PBEsol": {"for_electrons": [0.03, 0.37], "for_holes": [1.79, 1.45]}, "LDA": {"for_electrons": [-0.01, 0.34], "for_holes": [1.78, 1.44]}, "RPBE": {"for_electrons": [0.07, 0.41], "for_holes": [1.83, 1.5]}, "TASK": {"for_electrons": [0.32, 0.65], "for_holes": [2.3, 1.97]}, "PBEsol_on_a_finer_k-mesh": {"for_electrons": [0.04, 0.36], "for_holes": [1.78, 1.46]}, "r²SCAN+rVV10_with_spin": {"for_electrons": [0.12, 0.52], "for_holes": [2.1, 1.7]}}, "upward_field_in_the_film_MV_per_cm": {"r²SCAN+rVV10": 0.9, "PBEsol": 1.0, "LDA": 1.1, "RPBE": 1.0, "TASK": 1.0}, "r²SCAN+rVV10_in_the_middle": {"upward_polarisation_of_its_structure_at_no_field_uC_per_cm2": -30.9, "upward_displacement_field_uC_per_cm2": -30.5, "strain_across_the_film_percent": -0.4}, "r²SCAN+rVV10_cation_planes_from_the_bottom": {"height_A": [0.0, 2.06, 4.02, 6.11, 8.07, 10.16, 12.12, 14.21, 16.16, 18.25, 20.21, 22.3, 24.26, 26.35, 28.3, 30.4, 32.34], "cations'_offset_above_their_layer's_anions_A": [-0.09, -0.12, -0.12, -0.11, -0.13, -0.11, -0.13, -0.11, -0.13, -0.11, -0.13, -0.11, -0.13, -0.11, -0.13, -0.09, -0.09], "that_offset_in_the_bulk_A": [0.14, 0.13, 0.14, 0.13, 0.14, 0.13, 0.14, 0.13, 0.14, 0.13, 0.14, 0.13, 0.14, 0.13, 0.14, 0.13, 0.14], "states_at_the_Fermi_level_per_eV_and_cation": [0.067, 0.0011, 0.0043, 2.7e-05, 0.00032, 1.7e-06, 2.5e-05, 1.5e-07, 4.3e-06, 3.2e-07, 2.6e-05, 5.7e-06, 0.00034, 0.00025, 0.0073, 0.011, 0.1], "cations'_mean_Bader_charge_e": [2.28, 1.56, 2.29, 1.56, 2.29, 1.56, 2.29, 1.56, 2.29, 1.56, 2.29, 1.56, 2.29, 1.56, 2.29, 1.57, 2.19]}, "r²SCAN+rVV10_interfaces": {"bottom": {"outermost_cations_to_the_electrode's_first_plane_A": 1.87, "that_plane's_buckling_A": 0.11, "outermost_non-metals'_heights_beyond_those_cations_A": {"O": [-0.09, -0.09]}, "contacts_from_the_film_to_the_electrode": [{"pair": "Ti–O", "per_nm2": 6.4, "shortest_and_mean_A": [1.82, 1.82]}, {"pair": "O–Sr", "per_nm2": 25.4, "shortest_and_mean_A": [2.83, 2.83]}, {"pair": "Ti–Sr", "per_nm2": 25.4, "shortest_and_mean_A": [3.4, 3.4]}, {"pair": "Ba–Sr", "per_nm2": 6.4, "shortest_and_mean_A": [3.99, 3.99]}], "Bader_charge_of_the_electrode's_nearer_half_e_per_nm2": 0.54, "outermost_non-metals'_mean_Bader_charges_e": {"O": -1.32}, "search": "Of 2 structures relaxed on PET-MAD, no other was distinct and low enough to try in DFT."}, "top": {"outermost_cations_to_the_electrode's_first_plane_A": 2.21, "that_plane's_buckling_A": 0.0, "outermost_non-metals'_heights_beyond_those_cations_A": {"O": [0.09, 0.09]}, "contacts_from_the_film_to_the_electrode": [{"pair": "O–Pd", "per_nm2": 12.7, "shortest_and_mean_A": [2.12, 2.12]}, {"pair": "Ti–Pd", "per_nm2": 25.4, "shortest_and_mean_A": [2.97, 2.97]}], "Bader_charge_of_the_electrode's_nearer_half_e_per_nm2": 0.71, "outermost_non-metals'_mean_Bader_charges_e": {"O": -1.18}, "search": "Of 4 structures relaxed on PET-MAD, no other was distinct and low enough to try in DFT."}}, "r²SCAN+rVV10_structure": {"formula": "Ti9O36Ba8Pd10Sr4Ru3", "cell_A": [[3.965, 0.0, 0.0], [0.0, 3.965, 0.0], [0.0, 1.983, 58.148]], "atoms_x_y_z_A": "O 1.98 1.98 -13.59; Sr 0.00 0.00 -13.29; Ru 1.98 1.98 -11.62; O 0.00 1.98 -11.59; O 1.98 0.00 -11.59; O 1.98 1.98 -9.65; Sr 0.00 0.00 -9.61; Ru 1.98 1.98 -7.72; O 0.00 1.98 -7.71; O 1.98 0.00 -7.71; Sr 0.00 0.00 -5.79; O 1.98 1.98 -5.77; Ru 1.98 1.98 -3.82; O 0.00 1.98 -3.76; O 1.98 0.00 -3.76; Sr 0.00 0.00 -1.93; O 1.98 1.98 -1.82; Ti 1.98 1.98 0.00; O 1.98 0.00 0.09; O 0.00 1.98 0.09; Ba 0.00 0.00 2.06; O 1.98 1.98 2.17; Ti 1.98 1.98 4.02; O 1.98 0.00 4.15; O 0.00 1.98 4.15; Ba 0.00 0.00 6.11; O 1.98 1.98 6.22; Ti 1.98 1.98 8.07; O 1.98 0.00 8.20; O 0.00 1.98 8.20; Ba 0.00 0.00 10.16; O 1.98 1.98 10.27; Ti 1.98 1.98 12.12; O 1.98 0.00 12.24; O 0.00 1.98 12.24; Ba 0.00 0.00 14.21; O 1.98 1.98 14.31; Ti 1.98 1.98 16.16; O 1.98 0.00 16.29; O 0.00 1.98 16.29; Ba 0.00 0.00 18.25; O 1.98 1.98 18.36; Ti 1.98 1.98 20.21; O 1.98 0.00 20.34; O 0.00 1.98 20.34; Ba 0.00 0.00 22.30; O 1.98 1.98 22.41; Ti 1.98 1.98 24.26; O 1.98 0.00 24.38; O 0.00 1.98 24.38; Ba 0.00 0.00 26.35; O 1.98 1.98 26.45; Ti 1.98 1.98 28.30; O 1.98 0.00 28.43; O 0.00 1.98 28.43; Ba 0.00 0.00 30.40; O 1.98 1.98 30.50; Ti 1.98 1.98 32.34; O 1.98 0.00 32.43; O 0.00 1.98 32.43; Pd 1.98 0.00 34.55; Pd 0.00 1.98 34.55; Pd 1.98 1.98 36.50; Pd 0.00 0.00 36.50; Pd 1.98 0.00 38.38; Pd 0.00 1.98 38.40; Pd 1.98 1.98 40.28; Pd 0.00 0.00 40.28; Pd 0.00 1.98 42.02; Pd 1.98 0.00 42.39"}}, "polarised_downwards": {"outcome": "It stays polar, with 91% of the bulk's polarisation across its middle.", "between_the_outermost_cation_planes_A": 32.36, "barriers_at_the_bottom_and_top_eV": {"HSE06's edges on r²SCAN+rVV10's line-up": {"for_electrons": [0.55, 0.9], "for_holes": [2.77, 2.43]}, "r²SCAN+rVV10": {"for_electrons": [0.16, 0.5], "for_holes": [2.06, 1.71]}, "PBEsol": {"for_electrons": [-0.01, 0.38], "for_holes": [1.82, 1.44]}, "LDA": {"for_electrons": [-0.04, 0.34], "for_holes": [1.81, 1.42]}, "RPBE": {"for_electrons": [0.03, 0.41], "for_holes": [1.87, 1.49]}, "TASK": {"for_electrons": [0.27, 0.66], "for_holes": [2.34, 1.95]}, "PBEsol_on_a_finer_k-mesh": {"for_electrons": [0.01, 0.37], "for_holes": [1.81, 1.45]}, "r²SCAN+rVV10_with_spin": {"for_electrons": [0.07, 0.53], "for_holes": [2.15, 1.69]}}, "upward_field_in_the_film_MV_per_cm": {"r²SCAN+rVV10": 1.1, "PBEsol": 1.2, "LDA": 1.2, "RPBE": 1.2, "TASK": 1.2}, "r²SCAN+rVV10_in_the_middle": {"upward_polarisation_of_its_structure_at_no_field_uC_per_cm2": -31.2, "upward_displacement_field_uC_per_cm2": -30.7, "strain_across_the_film_percent": -0.2}, "r²SCAN+rVV10_cation_planes_from_the_bottom": {"height_A": [0.0, 2.06, 4.02, 6.11, 8.07, 10.16, 12.11, 14.21, 16.17, 18.26, 20.22, 22.31, 24.27, 26.36, 28.32, 30.42, 32.36], "cations'_offset_above_their_layer's_anions_A": [-0.09, -0.12, -0.13, -0.11, -0.13, -0.11, -0.13, -0.11, -0.13, -0.11, -0.13, -0.11, -0.13, -0.11, -0.13, -0.09, -0.09], "that_offset_in_the_bulk_A": [-0.14, -0.13, -0.14, -0.13, -0.14, -0.13, -0.14, -0.13, -0.14, -0.13, -0.14, -0.13, -0.14, -0.13, -0.14, -0.13, -0.14], "states_at_the_Fermi_level_per_eV_and_cation": [0.069, 0.0012, 0.0046, 2.9e-05, 0.00036, 1.9e-06, 2.9e-05, 1.7e-07, 4.7e-06, 3.2e-07, 2.6e-05, 5.6e-06, 0.00034, 0.00025, 0.0072, 0.011, 0.1], "cations'_mean_Bader_charge_e": [2.28, 1.56, 2.29, 1.56, 2.29, 1.56, 2.29, 1.56, 2.29, 1.56, 2.29, 1.56, 2.29, 1.56, 2.29, 1.57, 2.18]}, "r²SCAN+rVV10_interfaces": {"bottom": {"outermost_cations_to_the_electrode's_first_plane_A": 1.87, "that_plane's_buckling_A": 0.11, "outermost_non-metals'_heights_beyond_those_cations_A": {"O": [-0.09, -0.09]}, "contacts_from_the_film_to_the_electrode": [{"pair": "Ti–O", "per_nm2": 6.4, "shortest_and_mean_A": [1.82, 1.82]}, {"pair": "O–Sr", "per_nm2": 25.4, "shortest_and_mean_A": [2.83, 2.83]}, {"pair": "Ti–Sr", "per_nm2": 25.4, "shortest_and_mean_A": [3.4, 3.4]}, {"pair": "Ba–Sr", "per_nm2": 6.4, "shortest_and_mean_A": [3.99, 3.99]}], "Bader_charge_of_the_electrode's_nearer_half_e_per_nm2": 0.55, "outermost_non-metals'_mean_Bader_charges_e": {"O": -1.32}, "search": "Of 2 structures relaxed on PET-MAD, no other was distinct and low enough to try in DFT."}, "top": {"outermost_cations_to_the_electrode's_first_plane_A": 2.21, "that_plane's_buckling_A": 0.0, "outermost_non-metals'_heights_beyond_those_cations_A": {"O": [0.09, 0.09]}, "contacts_from_the_film_to_the_electrode": [{"pair": "O–Pd", "per_nm2": 12.7, "shortest_and_mean_A": [2.12, 2.12]}, {"pair": "Ti–Pd", "per_nm2": 25.4, "shortest_and_mean_A": [2.97, 2.97]}], "Bader_charge_of_the_electrode's_nearer_half_e_per_nm2": 0.73, "outermost_non-metals'_mean_Bader_charges_e": {"O": -1.18}, "search": "Of 4 structures relaxed on PET-MAD, no other was distinct and low enough to try in DFT."}}, "r²SCAN+rVV10_structure": {"formula": "Ti9O36Ba8Sr4Ru3Pd10", "cell_A": [[3.965, 0.0, 0.0], [0.0, 3.965, 0.0], [0.0, 1.983, 58.164]], "atoms_x_y_z_A": "O 1.98 1.98 -13.59; Sr 0.00 0.00 -13.28; Ru 1.98 1.98 -11.62; O 0.00 1.98 -11.58; O 1.98 0.00 -11.58; O 1.98 1.98 -9.65; Sr 0.00 0.00 -9.60; Ru 1.98 1.98 -7.71; O 0.00 1.98 -7.70; O 1.98 0.00 -7.70; Sr 0.00 0.00 -5.78; O 1.98 1.98 -5.76; Ru 1.98 1.98 -3.82; O 0.00 1.98 -3.76; O 1.98 0.00 -3.76; Sr 0.00 0.00 -1.93; O 1.98 1.98 -1.82; Ti 1.98 1.98 0.00; O 1.98 0.00 0.09; O 0.00 1.98 0.09; Ba 0.00 0.00 2.06; O 1.98 1.98 2.17; Ti 1.98 1.98 4.02; O 1.98 0.00 4.15; O 0.00 1.98 4.15; Ba 0.00 0.00 6.11; O 1.98 1.98 6.22; Ti 1.98 1.98 8.07; O 1.98 0.00 8.19; O 0.00 1.98 8.19; Ba 0.00 0.00 10.16; O 1.98 1.98 10.27; Ti 1.98 1.98 12.11; O 1.98 0.00 12.24; O 0.00 1.98 12.24; Ba 0.00 0.00 14.21; O 1.98 1.98 14.32; Ti 1.98 1.98 16.17; O 1.98 0.00 16.29; O 0.00 1.98 16.29; Ba 0.00 0.00 18.26; O 1.98 1.98 18.37; Ti 1.98 1.98 20.22; O 1.98 0.00 20.35; O 0.00 1.98 20.35; Ba 0.00 0.00 22.31; O 1.98 1.98 22.42; Ti 1.98 1.98 24.27; O 1.98 0.00 24.40; O 0.00 1.98 24.40; Ba 0.00 0.00 26.36; O 1.98 1.98 26.47; Ti 1.98 1.98 28.32; O 1.98 0.00 28.45; O 0.00 1.98 28.45; Ba 0.00 0.00 30.42; O 1.98 1.98 30.52; Ti 1.98 1.98 32.36; O 0.00 1.98 32.45; O 1.98 0.00 32.46; Pd 1.98 0.00 34.58; Pd 0.00 1.98 34.58; Pd 0.00 0.00 36.52; Pd 1.98 1.98 36.53; Pd 1.98 0.00 38.41; Pd 0.00 1.98 38.42; Pd 1.98 1.98 40.31; Pd 0.00 0.00 40.31; Pd 0.00 1.98 42.05; Pd 1.98 0.00 42.41"}}, "notes_on_the_results": {"doubts": ["With the film polarised upwards, it didn't keep its starting state throughout. Its polarisation reversed.", "With the film polarised upwards, spin moves r²SCAN+rVV10's barriers by up to 0.093 eV (4.2% of its gap), and the voltage across the film from 0.285 to 0.399 V (by 40%).", "With the film polarised upwards, in r²SCAN+rVV10 a band edge at a face is within 0.3 eV of the Fermi level or past it, so carriers may spill into the film and screen it more than they would with the true gap.", "With the film polarised downwards, spin moves r²SCAN+rVV10's barriers by up to 0.091 eV (4.1% of its gap), and the voltage across the film from 0.342 to 0.453 V (by 33%).", "With the film polarised downwards, in r²SCAN+rVV10 a band edge at a face is within 0.3 eV of the Fermi level or past it, so carriers may spill into the film and screen it more than they would with the true gap."]}, "run_times": ["r²SCAN+rVV10 relaxation of the film's bulk crystal in VASP (5 atoms): 494 s on 32 vCPUs (AMD EPYC).", "r²SCAN+rVV10, PBEsol, LDA, RPBE, TASK band edges of the film's bulk crystal in VASP (5 atoms): 51 s on 32 vCPUs (AMD EPYC).", "HSE06 band edges of the film's bulk crystal in VASP (5 atoms): 881 s on 32 vCPUs (AMD EPYC).", "r²SCAN+rVV10 Berry phases and PBEsol optical permittivity of the film's bulk crystal in VASP (5 atoms): 1,003 s on 32 vCPUs (AMD EPYC).", "r²SCAN+rVV10 relaxation of an electrode's bulk crystal in VASP, 2 runs (4 to 5 atoms): 240 to 482 s each on 16 vCPUs (AMD EPYC).", "search for an interface's structure with the learned potential PET-MAD, 4 runs (28 to 35 atoms): 23 to 37 s each on 8 vCPUs (AMD EPYC).", "search for the contact between two electrodes with the learned potential PET-MAD (27 atoms): 51 s on 32 vCPUs (AMD EPYC).", "first relaxation of a capacitor with the learned potential PET-MAD, 2 runs (70 atoms): 13 to 15 s each on 8 vCPUs (Intel Xeon).", "r²SCAN+rVV10 relaxation of a capacitor in VASP, with steps from PET-MAD, 3 runs (70 atoms): 1,535 to 3,980 s each on 32 vCPUs (AMD EPYC, Intel Xeon).", "r²SCAN+rVV10 single point of a capacitor in VASP, with Bader charges by critic2, 2 runs (70 atoms): 733 to 1,211 s each on 32 vCPUs (AMD EPYC).", "PBEsol, LDA, RPBE single points of a capacitor in VASP, 2 runs (70 atoms): 840 to 1,200 s each on 32 vCPUs (AMD EPYC).", "PBEsol single point of a capacitor in VASP, 2 runs (70 atoms): 661 to 708 s each on 32 vCPUs (AMD EPYC).", "r²SCAN+rVV10 single point of a capacitor with spin in VASP, 2 runs (70 atoms): 3,071 to 3,565 s each on 32 vCPUs (AMD EPYC, Intel Xeon).", "TASK single point of a capacitor in VASP, 2 runs (70 atoms): 957 to 1,038 s each on 32 vCPUs (AMD EPYC, Intel Xeon).", "r²SCAN+rVV10 band edges and Berry phase of a crystal that repeats the film's middle in VASP, 2 runs (5 atoms): 98 to 102 s each on 32 vCPUs (AMD EPYC)."]}